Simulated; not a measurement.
{"formula": "PuSb4O12", "space_group": "Im-3", "property": "effective masses", "method": {"name": "r²SCAN without spin–orbit coupling or phonons, as the bare bands' conductivity masses, averaged over each edge's carriers at 300 K", "program": "The DFT code and BoltzTraP2 26.3.1"}, "notes": ["The distance to the next band is the least at one k-point, among the states within 0.1 eV of the edge.", "A density-of-states mass is that of one band with both spins which would hold as many carriers.", "The moments are held in their order, which a real crystal may have lost at 300 K. Another order, even of nearly the same energy, can halve or double a heavy mass.", "Values are capped at 50 mₑ. A heavier mass is only rough, and the interpolation's noise can make it far too light.", "In reality an actinide's 5f bands are much changed by spin–orbit coupling and by correlation, which are left out, so the figures for any edge that is made of them are only a rough guide.", "The remaining notes are on the crystal's structure and ground state.", "A partly filled 5f shell has several states in r²SCAN, and a calculation can end in one that is up to 0.1 eV per atom above the lowest, with another gap and another ranking of the magnetic orders.", "r²SCAN puts the filled 5f levels of plutonium too high and the empty ones too low, so the real gap may be much wider than r²SCAN's, as it was by 1.5 to 2 eV in our tests of three dioxides.", "With spin–orbit coupling a gap in r²SCAN is usually too narrow, so it needn't be nearer the real one than the gap without.", "r²SCAN can choose the wrong magnetic order, or give one to a crystal that really has none."], "caution": "Some of these results are doubtful; see the notes after them.", "values": {"electron_mass_mₑ": 3.5, "electron_density_of_states_mass_mₑ": 1.8, "effective_density_of_conduction_states_at_300_K_per_cm3": 6.3e+19, "conduction_bottom_at": "Γ", "distance_to_the_next_conduction_band_of_its_spin_eV": 0.02, "distance_to_the_conduction_bottom_of_the_other_spin_eV": 0.0, "hole_mass_mₑ": "over 50", "hole_density_of_states_mass_mₑ": 26, "effective_density_of_valence_states_at_300_K_per_cm3": 3.4e+21, "valence_top_at": "H", "distance_to_the_next_valence_band_of_its_spin_eV": 0.0, "distance_to_the_valence_top_of_the_other_spin_eV": 0.14}, "structure": {"cell": {"a": 7.606}, "sites": [["Pu", "2a", 0, 0, 0], ["Sb", "8c", 0.25, 0.25, 0.25], ["O", "24g", 0, 0.1865, 0.2735]], "relaxed_in": "r²SCAN", "starting_structure": "a calculated one from the Alexandria database"}, "ground_state": {"method": "r²SCAN", "program": "dft", "energy_above_hull_meV_per_atom": 3, "magnetic_order": "ferromagnetic", "kind_of_order_is_decided_in_this_method": false}, "notes_on_the_results": {"notes": ["Holes, whose edge lies at H: 58 mₑ in all directions. Their density-of-states mass, that of one band with both spins which would hold as many carriers as all their valleys do, is 26.2 mₑ. Three bands of one spin meet at the edge, to within 5 meV. The other spin's edge lies about 0.14 eV lower.", "HSE06 puts the valence top in the other spin, so the holes' masses may differ from these.", "The remaining notes are on the crystal's structure and ground state.", "The ground state's moments on plutonium are the spins alone, without the orbital moments that spin–orbit coupling brings. The real moments on plutonium, and their order, may be quite different, or they may vanish.", "The magnetic order is undecided, since the lowest states are too close to rank with confidence."], "on_the_method": {"known_error": "We have no test on magnets or on bands as narrow as its electrons' and holes', whose masses depend strongly on the functional, and whose real carriers often hop as small polarons."}}, "run_times": {"this_property": ["r²SCAN single point with band energies, 5 runs (17 atoms, 6×6×6 k-mesh, spin-polarised): from 13 s (bands at 23 k-points) to 84 s (bands at 320 k-points) on 16 vCPUs, summing to 3.0 min.", "BoltzTraP2, band interpolation and Boltzmann transport (17 atoms, 17 bands, 87 irreducible k-points): 8 s on 4 vCPUs (Intel Xeon).", "Together these used 49 vCPU-minutes."]}}